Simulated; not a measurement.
{"series": "The ions of MCl4(CO), in the gas", "what_changes": "the central atom, M", "about": "These values are gathered from the members' own records, and the series may have further members that aren't given here. A pair of members is compared in the methods that have both. The methods disagree on it if two put it in opposite orders, each by more than any stated margin, and it's otherwise too close to tell if one is within that margin. Signs are counted likewise. A percentage is null where the mean size is within the margin. Agreement between methods doesn't show that they're right.", "quantities": [{"quantity": "the vertical ionisation energy, in eV", "methods_and_checks": ["Single points in PySCF, in a triple-zeta basis with diffuse functions (quadruple zeta for CCSD(T)), on ωB97X-D3(BJ) structures, with a shared spin–orbit shift and, unless the value is vertical, zero-point energy. A member may never have been made. The check that follows covers only the members that are marked as within it. On 24 measured vertical ionisation energies of transition metals' compounds (d⁰ and d¹⁰ halides and oxides, metallocenes and two carbonyls), ωB97M-V is off by a mean of 0.22 eV (2.3%), which passes the limit of 5% that was set beforehand, as do its trends."], "members": [{"member": "TiCl4(CO)", "ωB97M-V": 11.46, "PBE0-D3(BJ)": 11.11, "r²SCAN-D4": 10.83, "B2GP-PLYP-D3(BJ)": 11.34, "CCSD(T)": 11.44}, {"member": "ZrCl4(CO)", "ωB97M-V": 11.59, "PBE0-D3(BJ)": 11.15, "r²SCAN-D4": 10.85, "B2GP-PLYP-D3(BJ)": 11.54, "CCSD(T)": 11.62}, {"member": "HfCl4(CO)", "ωB97M-V": 11.6, "PBE0-D3(BJ)": 11.14, "r²SCAN-D4": 10.83, "B2GP-PLYP-D3(BJ)": 11.56, "CCSD(T)": 11.65}], "agreement": {"margin": 0.05, "all methods": {"on_each_member's_sign": {"agree": 3, "disagree": 0}, "on_each_pair's_order": {"agree": 0, "disagree": 0, "too_close_to_tell": 3}}, "PBE0-D3(BJ) against ωB97M-V": {"on_each_member's_sign": {"agree": 3, "disagree": 0}, "on_each_pair's_order": {"agree": 0, "disagree": 0, "too_close_to_tell": 3}, "mean_difference": -0.417, "mean_absolute_difference_as_percent_of_the_mean_size": 3.6, "mean_absolute_difference_in_changes_between_members_as_percent_of_their_mean_size": 78.6}, "r²SCAN-D4 against ωB97M-V": {"on_each_member's_sign": {"agree": 3, "disagree": 0}, "on_each_pair's_order": {"agree": 0, "disagree": 0, "too_close_to_tell": 3}, "mean_difference": -0.713, "mean_absolute_difference_as_percent_of_the_mean_size": 6.2, "mean_absolute_difference_in_changes_between_members_as_percent_of_their_mean_size": 100.0}, "B2GP-PLYP-D3(BJ) against ωB97M-V": {"on_each_member's_sign": {"agree": 3, "disagree": 0}, "on_each_pair's_order": {"agree": 2, "disagree": 0, "too_close_to_tell": 1}, "mean_difference": -0.07, "mean_absolute_difference_as_percent_of_the_mean_size": 0.6, "mean_absolute_difference_in_changes_between_members_as_percent_of_their_mean_size": 57.1}, "CCSD(T) against ωB97M-V": {"on_each_member's_sign": {"agree": 3, "disagree": 0}, "on_each_pair's_order": {"agree": 2, "disagree": 0, "too_close_to_tell": 1}, "mean_difference": 0.02, "mean_absolute_difference_as_percent_of_the_mean_size": 0.3, "mean_absolute_difference_in_changes_between_members_as_percent_of_their_mean_size": 50.0}}}, {"quantity": "the adiabatic ionisation energy, in eV", "methods_and_checks": ["Single points in PySCF, in a triple-zeta basis with diffuse functions (quadruple zeta for CCSD(T)), on ωB97X-D3(BJ) structures, with a shared spin–orbit shift and, unless the value is vertical, zero-point energy. A member may never have been made. Each ion has the lowest form that any start reached. Other isomers weren't searched for, and may lie lower. The check that follows covers only the members that are marked as within it. On 23 measured adiabatic ionisation energies of transition metals' compounds (small oxides, carbonyls, Cp compounds and three monofluorides), ωB97M-V is off by a mean of 0.22 eV (2.9%), which passes the limit of 5% that was set beforehand, as do its trends."], "members": [{"member": "TiCl4(CO)", "ωB97M-V": 10.47, "PBE0-D3(BJ)": 10.26, "r²SCAN-D4": 10.22, "B2GP-PLYP-D3(BJ)": 10.38, "CCSD(T)": 10.47}, {"member": "ZrCl4(CO)", "ωB97M-V": 10.59, "PBE0-D3(BJ)": 10.39, "r²SCAN-D4": 10.35, "B2GP-PLYP-D3(BJ)": 10.54, "CCSD(T)": 10.65}, {"member": "HfCl4(CO)", "ωB97M-V": 10.63, "PBE0-D3(BJ)": 10.43, "r²SCAN-D4": 10.39, "B2GP-PLYP-D3(BJ)": 10.58, "CCSD(T)": 10.7}], "agreement": {"margin": 0.05, "all methods": {"on_each_member's_sign": {"agree": 3, "disagree": 0}, "on_each_pair's_order": {"agree": 2, "disagree": 0, "too_close_to_tell": 1}}, "PBE0-D3(BJ) against ωB97M-V": {"on_each_member's_sign": {"agree": 3, "disagree": 0}, "on_each_pair's_order": {"agree": 2, "disagree": 0, "too_close_to_tell": 1}, "mean_difference": -0.203, "mean_absolute_difference_as_percent_of_the_mean_size": 1.9, "mean_absolute_difference_in_changes_between_members_as_percent_of_their_mean_size": 6.3}, "r²SCAN-D4 against ωB97M-V": {"on_each_member's_sign": {"agree": 3, "disagree": 0}, "on_each_pair's_order": {"agree": 2, "disagree": 0, "too_close_to_tell": 1}, "mean_difference": -0.243, "mean_absolute_difference_as_percent_of_the_mean_size": 2.3, "mean_absolute_difference_in_changes_between_members_as_percent_of_their_mean_size": 6.2}, "B2GP-PLYP-D3(BJ) against ωB97M-V": {"on_each_member's_sign": {"agree": 3, "disagree": 0}, "on_each_pair's_order": {"agree": 2, "disagree": 0, "too_close_to_tell": 1}, "mean_difference": -0.0633, "mean_absolute_difference_as_percent_of_the_mean_size": 0.6, "mean_absolute_difference_in_changes_between_members_as_percent_of_their_mean_size": 25.0}, "CCSD(T) against ωB97M-V": {"on_each_member's_sign": {"agree": 3, "disagree": 0}, "on_each_pair's_order": {"agree": 2, "disagree": 0, "too_close_to_tell": 1}, "mean_difference": 0.0433, "mean_absolute_difference_as_percent_of_the_mean_size": 0.4, "mean_absolute_difference_in_changes_between_members_as_percent_of_their_mean_size": 43.7}}}, {"quantity": "the adiabatic electron affinity, in eV", "methods_and_checks": ["Single points in PySCF, in a triple-zeta basis with diffuse functions (quadruple zeta for CCSD(T)), on ωB97X-D3(BJ) structures, with a shared spin–orbit shift and, unless the value is vertical, zero-point energy. A member may never have been made. Each ion has the lowest form that any start reached. Other isomers weren't searched for, and may lie lower. The check that follows covers only the members that are marked as within it. On 36 measured adiabatic electron affinities of transition metals' compounds (mostly oxides and carbonyls, with only two halides), ωB97M-V is off by a mean of 0.20 eV (9.8%), which passes the limit of 12% that was set beforehand, as do its trends."], "members": [{"member": "TiCl4(CO)", "note": "ωB97M-V is 0.36 eV from CCSD(T) for this value, so the main value is unsure. CCSD(T) is unsure, since its triples move it by 0.66 eV for this value.", "ωB97M-V": 3.21, "PBE0-D3(BJ)": 2.98, "r²SCAN-D4": 2.69, "B2GP-PLYP-D3(BJ)": 2.73, "CCSD(T)": 2.84}, {"member": "ZrCl4(CO)", "ωB97M-V": 2.02, "PBE0-D3(BJ)": 2.15, "r²SCAN-D4": 2.2, "B2GP-PLYP-D3(BJ)": 1.96, "CCSD(T)": 1.91}, {"member": "HfCl4(CO)", "ωB97M-V": 1.86, "PBE0-D3(BJ)": 2.04, "r²SCAN-D4": 2.1, "B2GP-PLYP-D3(BJ)": 1.83, "CCSD(T)": 1.79}], "agreement": {"margin": 0.05, "all methods": {"on_each_member's_sign": {"agree": 3, "disagree": 0}, "on_each_pair's_order": {"agree": 3, "disagree": 0}}, "PBE0-D3(BJ) against ωB97M-V": {"on_each_member's_sign": {"agree": 3, "disagree": 0}, "on_each_pair's_order": {"agree": 3, "disagree": 0}, "mean_difference": 0.0267, "mean_absolute_difference_as_percent_of_the_mean_size": 7.6, "mean_absolute_difference_in_changes_between_members_as_percent_of_their_mean_size": 30.4}, "r²SCAN-D4 against ωB97M-V": {"on_each_member's_sign": {"agree": 3, "disagree": 0}, "on_each_pair's_order": {"agree": 3, "disagree": 0}, "mean_difference": -0.0333, "mean_absolute_difference_as_percent_of_the_mean_size": 13.3, "mean_absolute_difference_in_changes_between_members_as_percent_of_their_mean_size": 56.3}, "B2GP-PLYP-D3(BJ) against ωB97M-V": {"on_each_member's_sign": {"agree": 3, "disagree": 0}, "on_each_pair's_order": {"agree": 3, "disagree": 0}, "mean_difference": -0.19, "mean_absolute_difference_as_percent_of_the_mean_size": 8.0, "mean_absolute_difference_in_changes_between_members_as_percent_of_their_mean_size": 33.3}, "CCSD(T) against ωB97M-V": {"on_each_member's_sign": {"agree": 3, "disagree": 0}, "on_each_pair's_order": {"agree": 3, "disagree": 0}, "mean_difference": -0.183, "mean_absolute_difference_as_percent_of_the_mean_size": 7.8, "mean_absolute_difference_in_changes_between_members_as_percent_of_their_mean_size": 22.2}}}, {"quantity": "the peak of the total cross section for ionisation by electrons, in Å²", "methods_and_checks": ["The binary-encounter-Bethe (BEB) model, on PySCF's Hartree–Fock orbitals with its threshold moved to DFT's ionisation energy, or on G₀W₀'s levels from ωB97X-D3(BJ). Both have core potentials beyond Ne. On 1 measured peak cross section of a transition metal's compound, BEB on Hartree–Fock's levels is off by 0.30 Å² (2.0%), but that is too few to judge."], "members": [{"member": "TiCl4(CO)", "BEB on Hartree–Fock's levels": 17.1, "BEB on G₀W₀'s levels": 19.5}, {"member": "ZrCl4(CO)", "BEB on Hartree–Fock's levels": 17.7, "BEB on G₀W₀'s levels": 20.3}, {"member": "HfCl4(CO)", "BEB on Hartree–Fock's levels": 17.7, "BEB on G₀W₀'s levels": 20.0}], "agreement": {"BEB on G₀W₀'s levels against BEB on Hartree–Fock's levels": {"on_each_member's_sign": {"agree": 3, "disagree": 0}, "on_each_pair's_order": {"agree": 2, "disagree": 0, "too_close_to_tell": 1}, "mean_difference": 2.43, "mean_absolute_difference_as_percent_of_the_mean_size": 13.9, "mean_absolute_difference_in_changes_between_members_as_percent_of_their_mean_size": 50.0}}}, {"quantity": "the mean static electronic polarisability, in Å³", "methods_and_checks": ["ωB97M-V without its VV10 term, in PySCF, with all electrons in x2c-TZVPPall and diffuse functions. The polarisability is the electronic part alone, from the dipole in small static fields. The check that follows covers only the members that are marked as within it. On 16 measured polarisabilities (of hydrides, halides, three metallocenes and OsO4), ωB97M-V is off by a mean of 0.31 Å³ (3.6%), which passes the limit of 6% that was set beforehand, as do its trends."], "members": [{"member": "TiCl4(CO)", "ωB97M-V": 16.1}, {"member": "ZrCl4(CO)", "ωB97M-V": 16.4}, {"member": "HfCl4(CO)", "ωB97M-V": 16.0}]}]}